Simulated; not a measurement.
{"formula": "Dy", "space_group": "P6_3/mmc", "property": "the elastic constants, and the bulk, shear and Young's moduli", "method": {"name": "small strains, starting from the crystal as relaxed in r²SCAN", "program": "VASP 6.6.1", "run_in": "r²SCAN", "as_run": ["VASP strained the relaxed crystal, in r²SCAN."], "in_general": "The cell is strained slightly along each independent direction, its atoms are relaxed, and the elastic constants are read from the stresses, in the ground state's own method and magnetic order. The moduli are Hill's means for a dense polycrystal at 0 K. They say how a perfect crystal gives at first, and nothing of when it yields or breaks. Our DFT code, VASP or ABINIT gives the forces and stresses, and our own scripts fit the constants to them. Outside our DFT code they also relax the atoms, and they correct VASP's stress for its cutoff.", "caveats": ["Our PAW files hold the 4f electrons of Dy in the core, as those of a trivalent ion, so its 4f moments and levels are left out unless a method treats that shell by name."]}, "notes": ["VASP strained the relaxed crystal, in r²SCAN."], "structure": {"cell": {"a": 3.604, "c": 5.759}, "sites": [["Dy", "2c", "1/3", "2/3", 0.25]], "relaxed_in": "r²SCAN", "starting_structure": "a measured one from the Crystallography Open Database"}, "values": {"bulk_modulus_in_GPa": 42, "shear_modulus_in_GPa": 29, "Young's_modulus_in_GPa": 72}, "notes_on_the_results": {"notes": ["Elastic constants in GPa (atoms relaxed under strains of about 2%, x along a and y in the plane of a and b): C₁₁ = 84.6, C₁₂ = 28.8, C₁₃ = 17.0, C₃₃ = 86.4, C₄₄ = 27.7.", "A polycrystal, by Hill's mean: bulk modulus 42.3 GPa, shear modulus 29.4 GPa, Young's modulus 71.5 GPa, Poisson's ratio 0.22."]}, "run_times": {"this_calculation": ["The learned potential PET-OMat, finite-difference Hessian to precondition DFT's relaxation, 5 runs (2 atoms): 1 to 12 s each on 4 vCPUs (AMD EPYC), summing to 27 s.", "VASP, r²SCAN relaxation in a fixed cell for the elastic constants, 3 runs (2 atoms, 7,406 k-points, spin-polarised, 1 step): 2.7 to 3.2 min each on 16 vCPUs (AMD EPYC), summing to 9.0 min.", "VASP, r²SCAN relaxation in a fixed cell for the elastic constants, 2 runs (2 atoms, 7,406 k-points, spin-polarised, 3 steps): 26 min each on 32 vCPUs.", "Together these used 30 vCPU-hours."]}}